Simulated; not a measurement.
{"step": "HCOOH* → HCOO* + H*", "covered_by": "(MeCp)*, 3 in the cell, or 1.9 a nm²", "abbreviations": {"MeCp": "methylcyclopentadienyl, C6H7"}, "face": "Ir(111)", "about": "Part of a network of reactions for the thermal atomic layer deposition of Ir on itself. The slab was cut from the crystal at rev-vdW-DF2's lattice (a = 3.859 Å), and is 11.1 Å thick, with its lowest 67% of atoms held. In rev-vdW-DF2's tests of this slab with Cl, CO and an adatom, a finer k-mesh than the energies' moved an energy of adsorption by up to 0.02 eV (1.0%), a wider cell (where the site was the same) by 0.05 eV (2.3%), and more held layers by 0.06 eV (2.9%), where the percentages are of those energies' mean size.", "method": "Plane-wave PAW DFT in our DFT code. rev-vdW-DF2 made the structures and vibrations, from starts that learned potentials proposed, and r²SCAN+rVV10, optB88-vdW and RPBE are single points on those structures. optB88-vdW is close kin to rev-vdW-DF2, so their agreement shows little. RPBE has no dispersion, so it binds large fragments too weakly, to the slab and to each other. A star marks what is adsorbed. Energies are electronic, with no zero-point energy unless they say so. PET-MAD ran with D3 dispersion. The slab is Ir150, with its lowest 100 atoms held, in a cell of 1.61 nm² by 27.5 Å, with a dipole correction. Its k-mesh is 2×2 shifted for structures and 3×3 shifted for energies, which are extrapolated from a Gaussian smearing of 0.2 eV. Each energy had a search for lower electronic states. rev-vdW-DF2's also tested for a magnet, and the other methods have spin only where it found one. In a bond or a structure the slab's atoms are marked (s) and the layer's (l), and z is from the slab's highest atom under the layer alone. Atoms count as bonded within 1.22 times the sum of their covalent radii plus 0.1 Å, and hollows of different stacking aren't told apart. Wavenumbers are with the slab held still, so by the reduced mass the stretch of a bond to one of its atoms is too low, by up to about half where that atom is much the lighter. The layer is held still too, so the stretch of a heavy atom's bond to one of its light atoms can be several times too low. The layer's copies are spectators, and whatever the equation names is added to them. Every structure has that same count, which stay whole on the slab but are arranged anew, and its energy is taken against the layer alone, as its own search arranged it, which needn't be the lowest way. What is added can squeeze the spectators into the rest of a small cell, which can cost more than on a wide face at this coverage. Only a metal atom that is added, bare or in a complex, may bond to spectators, and not if one of its ligands is their like. Any other bond to one counts as another species, and so as another step. Whether such a layer would form, or last at a process's temperature, isn't tested here. Each reactant and product is at its lowest found, in a cell of its own with the whole layer.", "the_layer_alone_in_rev-vdW-DF2": {"copies_by_their_bonds": {"C to 1 Ir (×5)": 3}}, "search": "The learned potential PET-MAD began 18 scans and 40 guesses with the bonds half made, tried tops in 112 further arrangements of the spectators, and refined the lowest. DFT tried 3 of its lowest paths, and a lower one may exist. Moves between sites, of the spectators too, are taken to be faster than the step.", "known_errors": ["Against 15 barriers of small molecules on Ru, Rh, Ir and NiAl, derived from measurements (three are those of functionals that match molecular beams, one of them RPBE), the mean absolute error was 0.41 eV (46% of the mean size) in rev-vdW-DF2, 0.50 (55%) in r²SCAN+rVV10, 0.35 (39%) in optB88-vdW and 0.16 (18%) in RPBE. On average rev-vdW-DF2 put the 7 from the gas 0.56 eV (77%) too low, the 5 splittings on the surface 0.29 eV (31%) too low and the 3 recombinations 0.28 eV (22%) too high. In rev-vdW-DF2, 29 differences between them of over 0.2 eV (0.87 on average) were 58% off, and 86% had the right sign. So rev-vdW-DF2 missed our pass mark (0.2 eV and 25%, with differences under 50% off and 85% right in sign). RPBE met it. Trends between faces are barely tested. No measured case had a halogen, a precursor or a large ligand, or was on Mo or a silicide.", "That check is of clean faces. Among spectators only two values were checked, water's binding among O on Ru and CO's barrier to burning among O on Rh (with 0.44 of a layer, against the measured 0.5), and the mean absolute error was 0.18 eV (20% of the mean size) in rev-vdW-DF2, 0.33 (37%) in r²SCAN+rVV10, 0.18 (21%) in optB88-vdW and 0.27 (30%) in RPBE. These are too few for a pass.", "A lower arrangement may exist. A fragment that is no step's reactant has seldom had such a start.", "Of 161 random states and tops on covered faces, a search twice as long from another seed found one lower by over 0.1 eV for 29 (18%), by 1.12 eV at most, and only a higher one for 25. It found one for 1 of the 2 that had none.", "In 14 random cases with no spin in the narrower cells, VASP's r²SCAN+rVV10 gave the saddles' heights over their two ends within 0.008 eV of this program's on average (1.0% of their mean size), and 0.04 eV at worst."], "outcome": "The top is a saddle that was converged on DFT's forces, with a negative curvature along its mode. DFT relaxations from its two sides gave the structures before and after it. Those could stop at 0.05 eV/Å, so either may be a shelf and no true minimum.", "top_above_the_reactants_eV": {"covered": {"rev-vdW-DF2": 0.15, "r²SCAN+rVV10": 0.18, "optB88-vdW": 0.16, "RPBE": 0.12, "range": "0.06 eV, 39% of their mean size (0.03 eV without RPBE)"}, "clean": {"rev-vdW-DF2": 0.39, "r²SCAN+rVV10": 0.41, "optB88-vdW": 0.37, "RPBE": 0.43}}, "top_above_the_free_molecule_eV": {"covered": {"rev-vdW-DF2": -0.46, "r²SCAN+rVV10": -0.64, "optB88-vdW": -0.52, "RPBE": 0.41, "range": "1.05 eV, 207% of their mean size (0.18 eV without RPBE)", "signs": "differ, but only by RPBE's"}, "clean": {"rev-vdW-DF2": -0.35, "r²SCAN+rVV10": -0.55, "optB88-vdW": -0.38, "RPBE": 0.37}}, "top_above_the_products_eV": {"covered": {"rev-vdW-DF2": 0.79, "r²SCAN+rVV10": 0.98, "optB88-vdW": 0.8, "RPBE": 0.59, "range": "0.39 eV, 49% of their mean size (0.19 eV without RPBE)"}, "clean": {"rev-vdW-DF2": 1.01, "r²SCAN+rVV10": 1.2, "optB88-vdW": 1.0, "RPBE": 0.85}}, "reaction_energy_eV": {"covered": {"rev-vdW-DF2": -0.64, "r²SCAN+rVV10": -0.81, "optB88-vdW": -0.64, "RPBE": -0.47, "range": "0.34 eV, 53% of their mean size (0.17 eV without RPBE)", "signs": "agree"}, "clean": {"rev-vdW-DF2": -0.62, "r²SCAN+rVV10": -0.78, "optB88-vdW": -0.63, "RPBE": -0.43}}, "rise_of_the_top_from_the_clean_face_eV": {"rev-vdW-DF2": -0.11, "r²SCAN+rVV10": -0.09, "optB88-vdW": -0.13, "RPBE": 0.04, "range": "0.17 eV, of values near zero (0.04 eV without RPBE)", "signs": "differ, but only by RPBE's"}, "rates": {"about": "By transition-state theory, at kT/h over the highest in free energy of the top and the two sides, with no tunnelling, diffusion or count of equivalent paths. Where two fragments meet, a constant is per site, and is to be multiplied by both coverages. The adsorbate's atoms vibrate harmonically on a rigid slab, with imaginary modes and those under 50 cm⁻¹ raised to that, which understates the entropy of what is loosely bound. They leave out the layer's own vibrations and the entropy of its arrangements.", "°C": [200, 300, 400], "forward": {"rev-vdW-DF2_zero_point_change_to_the_top_eV": -0.15, "rev-vdW-DF2_prefactor_over_the_top_at_300_°C_per_s": "2.8e+12", "log10_rate_constant_per_s": {"rev-vdW-DF2": [12.4, 12.4, 12.5], "r²SCAN+rVV10": [12.1, 12.2, 12.3], "optB88-vdW": [12.3, 12.3, 12.4], "RPBE": [12.7, 12.7, 12.7], "range": [0.6, 0.5, 0.4], "range_without_RPBE": [0.3, 0.2, 0.2]}}, "backward": {"rev-vdW-DF2_zero_point_change_to_the_top_eV": -0.09, "rev-vdW-DF2_prefactor_over_the_top_at_300_°C_per_s": "2.2e+13", "log10_rate_constant_per_s": {"rev-vdW-DF2": [5.8, 7.2, 8.1], "r²SCAN+rVV10": [3.8, 5.5, 6.7], "optB88-vdW": [5.7, 7.1, 8.1], "RPBE": [8.0, 9.0, 9.7], "range": [4.2, 3.5, 3.0], "range_without_RPBE": [2.0, 1.7, 1.4]}}, "from_the_gas": {"about": "Of an ideal gas that is trapped at every collision, and then either leaves or takes this step, on 15 sites a nm². It assumes a free way to where the path begins, which may be a ready hole in the layer, so the real chance may be orders of magnitude lower.", "collisions_per_site_and_s_at_10_Pa": [12000.0, 11000.0, 10000.0], "log10_chance_per_collision_if_the_way_in_is_free": {"rev-vdW-DF2": [0.0, 0.0, -0.1], "r²SCAN+rVV10": [0.0, 0.0, 0.0], "optB88-vdW": [0.0, 0.0, -0.1], "RPBE": [-7.2, -6.6, -6.1], "range": [7.2, 6.6, 6.1], "range_without_RPBE": [0.0, 0.0, 0.1]}}}, "in_rev-vdW-DF2": {"apart": {"HCOOH*": "O to 1 Ir", "H*": "H to 1 Ir", "HCOO*": "O to 1 Ir (×2)"}, "along_the_path": {"before": {"eV_against_the_top_on_the_structures_mesh": -0.1, "parting_O4–H5_Å": 1.04, "bonded": "O to 1 Ir"}, "top": {"eV_against_the_top_on_the_structures_mesh": 0.0, "parting_O4–H5_Å": 1.33, "bonded": "O to 1 Ir; H to 1 Ir"}, "after": {"eV_against_the_top_on_the_structures_mesh": -0.69, "parting_O4–H5_Å": 3.04, "bonded": "O to 1 Ir (×2); H to 1 Ir"}}, "at_the_top": {"bonds_to_the_slab_Å": {"O1–Ir(s)": [2.16], "H5–Ir(s)": [1.76]}, "own_bonds_Å": {"O1–C2": 1.26, "C2–H3": 1.11, "C2–O4": 1.27}, "bader_charge_e": -0.27, "bader_charges_e": {"O1": -1.11, "C2": 1.58, "H3": 0.05, "O4": -1.08, "H5": 0.28}, "work_function_eV": {"the_layer_alone": 4.01, "with_it": 3.95}, "wavenumbers_cm-1": "688i 69 96 130 255 286 395 704 722 947 969 1299 1342 1599 2880", "to_the_nearest_spectators_Å": ["O1–H(l) 2.31", "O4–H(l) 2.49", "O4–H(l) 3.30"], "structure_Å": "O1 0.00 0.00 2.05; C2 -0.88 0.05 2.95; H3 -0.49 0.03 3.99; O4 -2.14 0.11 2.84; H5 -2.49 0.13 1.57; Ir(s) -0.12 0.06 -0.11; Ir(s) -2.85 0.09 -0.16; H(l) 1.84 1.37 2.32; H(l) -2.75 -2.26 2.39; H(l) -2.17 3.41 2.79"}}, "notes": ["Some of the clean face's values are from a cell of another width.", "In RPBE the reactant lies above the free molecule at this structure, so barriers and rates from that state mean little there."], "doubts": ["The barrier to getting through the layer from the gas has no estimate here, and may be what limits this step."], "run_times": ["a search for a fragment's layers with the learned potential PET-MAD (241 atoms): 2,875 s on 16 vCPUs (AMD EPYC).", "anneals by molecular dynamics, and relaxations with a learned potential, and not DFT (189 atoms): 151 s on one shared H100.", "relaxations with a learned potential, and not DFT (189 atoms): 2 s on one shared H100.", "rev-vdW-DF2 relaxation of a slab in our DFT code, 4 runs (189 atoms): 233 to 504 s each on 16 vCPUs (AMD EPYC).", "a run of our DFT code that needed more memory, 3 runs (189 to 194 atoms): 253 to 425 s each on 16 vCPUs (AMD EPYC).", "rev-vdW-DF2 single point on a slab in our DFT code, with a search for lower electronic states, 3 runs (189 to 194 atoms): 839 to 916 s each on 32 vCPUs (AMD EPYC).", "a search for a fragment's poses with the learned potential PET-MAD (155 atoms): 1,364 s on 16 vCPUs (AMD EPYC).", "a search for a step's saddles with the learned potential PET-MAD, 2 runs (155 to 194 atoms): 3,084 to 3,684 s each on 16 vCPUs (AMD EPYC, Intel Xeon).", "a search for a fragment's poses among spectators with the learned potential PET-MAD (194 atoms): 1,018 s on 16 vCPUs (AMD EPYC).", "rev-vdW-DF2 search for a saddle and its ends in our DFT code, with the learned potential PET-MAD choosing the steps (194 atoms): 7,875 s on 16 vCPUs (Intel Xeon).", "r²SCAN+rVV10 single point on a slab in our DFT code, with a search for lower electronic states, 2 runs (189 to 194 atoms): 591 to 792 s each on 16 vCPUs (AMD EPYC).", "optB88-vdW single point on a slab in our DFT code, with a search for lower electronic states, 2 runs (189 to 194 atoms): 238 to 398 s each on 16 vCPUs (AMD EPYC).", "RPBE single point on a slab in our DFT code, with a search for lower electronic states, 2 runs (189 to 194 atoms): 228 to 256 s each on 16 vCPUs (AMD EPYC).", "rev-vdW-DF2 single point on a slab in our DFT code, with a search for lower electronic states (189 atoms): 169 s on 16 vCPUs (AMD EPYC).", "rev-vdW-DF2 force constants of an adsorbate by finite differences in our DFT code (194 atoms): 1,702 s on 16 vCPUs (AMD EPYC)."]}